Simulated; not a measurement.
{"formula": "C14H8CuN6O2", "space_group": "P-1", "property": "band gap and magnetic moments under pressure", "method": {"name": "r²SCAN+rVV10, from cells of slightly less and more volume with the shape and atoms relaxed, at 0 K", "program": "dft", "known_error": "In our tests of r²SCAN on nine mostly stiff crystals without moments, the gap's dE/d ln V was on average 1.0 eV from the measured one and its dE/dP 7 meV per GPa, though a soft crystal's error per GPa can be many times that, and those tests say nothing of a magnet's slopes."}, "notes": ["Its molecules, chains or layers are only weakly bound to one another, so the modulus, and any slope per GPa, is rough.", "The remaining notes are on the crystal's structure and ground state.", "Without a U, the gap in r²SCAN+rVV10 of a compound with moments on an open d shell can be several times too narrow.", "r²SCAN+rVV10 can choose the wrong magnetic order, or give one to a crystal that really has none."], "caution": "Some of these results are doubtful; see the notes after them.", "structure": {"cell": {"a": 4.139, "b": 6.821, "c": 11.283, "alpha": 89.35, "beta": 91.1, "gamma": 101.81}, "sites": [["Cu", "1a", 0, 0, 0], ["C", "2i", 0.0158, 0.2229, 0.6554], ["C", "2i", 0.0606, 0.127, 0.7623], ["C", "2i", 0.1288, 0.6111, 0.3429], ["C", "2i", 0.1717, 0.648, 0.1328], ["C", "2i", 0.2189, 0.5431, 0.2353], ["C", "2i", 0.2302, 0.9612, 0.7726], ["C", "2i", 0.3583, 0.8771, 0.6746], ["O", "2i", 0.4765, 0.7807, 0.9019], ["N", "2i", 0.0385, 0.8109, 0.1337], ["N", "2i", 0.2828, 0.8992, 0.8821], ["N", "2i", 0.4599, 0.7998, 0.5967], ["H", "2i", 0.0953, 0.1678, 0.5735], ["H", "2i", 0.1748, 0.536, 0.4246], ["H", "2i", 0.2512, 0.6067, 0.0474], ["H", "2i", 0.331, 0.4137, 0.2296]], "relaxed_in": "r²SCAN+rVV10", "starting_structure": "a measured one from the Crystallography Open Database"}, "values": {"gap_slope_with_pressure_meV_per_GPa": -66.5, "gap_slope_with_log_volume_eV": 0.98, "least_direct_gap_slope_with_log_volume_eV": 0.99, "log_moment_slope_with_log_volume": null, "hydrostatic_bulk_modulus_GPa": 14.8}, "ground_state": {"method": "r²SCAN+rVV10", "program": "dft", "energy_above_hull_meV_per_atom": 386, "band_gap_eV": 1.12, "magnetic_order": "ferromagnetic", "kind_of_order_is_decided_in_this_method": false}, "notes_on_the_results": {"notes": ["With 2% less and more volume (steps of 0.02 in ln V), and the shape and atoms relaxed, in the same magnetic order, the pressure changes by +0.32 and −0.27 GPa, which is a bulk modulus of 14.8 GPa. Each 1% of volume changes a by 0.30%, b by 0.39% and c by 0.24%, and the angles too.", "The r²SCAN+rVV10 gap changes by −21 meV when squeezed and by +19 meV when stretched, so dE/d ln V is 0.98 eV and dE/dP is −66.5 meV per GPa.", "The gap stays direct, so the least direct gap has nearly the same slope.", "The moments are too weak for a slope, at 0.040 μB per atom. From the squeezed cell to the stretched one, the integral of the spin density's size is 0.040, 0.040 and 0.040 μB per atom.", "A slope of under 1 eV in the volume is within the method's error, so even its sign is unsure.", "The remaining notes are on the crystal's structure and ground state.", "The magnetic order is undecided, since the lowest states are too close to rank with confidence.", "The gap depends on the order: in r²SCAN+rVV10 and on the same k-points, another state, with opposed spins and no net moment, has a gap that is 0.07 eV wider."]}, "run_times": {"this_property": ["r²SCAN+rVV10 relaxation in a fixed cell, 11 runs (31 atoms, 135 k-points, spin-polarised): from 25 s (1 step) to 1.8 min (6 steps) on 16 vCPUs, summing to 11 min.", "r²SCAN+rVV10 single point with band energies, 3 runs (31 atoms, 135 k-points, spin-polarised): from 21 s to 26 s (both of those: bands at 40 k-points) on 16 vCPUs (AMD EPYC), summing to 70 s.", "Together these used 3.2 vCPU-hours."]}}